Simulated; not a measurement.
{"formula": "Ba2YGaTe5", "space_group": "Cmc2_1", "property": "relaxed structure and ground state", "method": {"name": "LDA", "program": "dft", "in_general": "The crystal is relaxed with density functional theory in a plane-wave PAW code, using LDA, the local density approximation, with spin. DFT starts from a learned potential's guess (PET-MAD or PET-OMat) where that lies near the starting structure, and from the starting structure too where the guess goes far. A few collinear magnetic orders are tried wherever a moment survives, and the relaxation keeps the starting symmetry unless such an order lowers it. All this is at 0 K, for perfectly ordered crystals, without zero-point energy, spin–orbit coupling, a Hubbard U or long-range dispersion forces.", "caveats": ["Spin–orbit coupling, which is left out, may narrow or close this gap. In our tests on 257 tellurides, pooled over methods from PBE and r²SCAN to hybrids and G₀W₀, it took 0.2 eV off the gap in the median, and up to 0.6.", "Its PAW files were made for PBE, and in tests two programs' LDA formation energies typically differed by 0.01 eV per atom, and by 0.02 in oxides."]}, "structure": {"cell": {"a": 4.393, "b": 19.698, "c": 13.72}, "sites": [["Ba", "4a", 0, 0.1199, 0], ["Ba", "4a", 0, 0.128, 0.3647], ["Y", "4a", 0, 0.2059, 0.6656], ["Ga", "4a", 0, 0.441, 0.2558], ["Te", "4a", 0, 0.045, 0.6439], ["Te", "4a", 0, 0.2949, 0.0186], ["Te", "4a", 0, 0.3122, 0.3209], ["Te", "4a", 0, 0.3548, 0.6809], ["Te", "4a", 0, 0.4973, 0.9207]], "relaxed_in": "LDA", "starting_structure": "a measured one from the Crystallography Open Database", "before_relaxation": {"space_group": "Cmc2_1", "cell": {"a": 4.441, "b": 20.035, "c": 14.053}, "sites": [["Ba", "4a", 0, 0.1209, 0], ["Ba", "4a", 0, 0.1275, 0.3618], ["Y", "4a", 0, 0.2049, 0.6622], ["Ga", "4a", 0, 0.4413, 0.2583], ["Te", "4a", 0, 0.0449, 0.6501], ["Te", "4a", 0, 0.296, 0.0171], ["Te", "4a", 0, 0.3128, 0.3164], ["Te", "4a", 0, 0.3527, 0.6797], ["Te", "4a", 0, 0.4982, 0.919]]}}, "values": {"volume_Å3_per_atom": 32.98, "density_g_per_cm3": 5.99, "formation_energy_eV_per_atom": -1.322, "band_gap_eV": 0.27, "least_direct_gap_eV": 0.27, "magnetic_order": "none"}, "measured": ["Measured at 153 K: a = 4.441 Å, b = 20.035 Å and c = 14.053 Å (Yin et al., Inorganic Chemistry, 2012; COD 4330899). The relaxed volume is 5.0% smaller. In the measured cell, the relaxed fractional coordinates put every atom within 0.10 Å of its measured place."], "notes_on_the_results": {"notes": ["Relaxed Ba₂YGaTe₅: space group Cmc2_1, 18 atoms in the primitive cell, 32.98 Å³ per atom, 5.99 g/cm³", "Neighbours: Ba1 has 8 Te at 3.35 to 3.80 Å. Ba2 has 8 Te (7 at 3.36 to 3.68 and 1 at 4.17 Å) [1 more Te at 4.56 Å]. Y has 6 Te at 2.94 to 3.18 Å [YTe₆ octahedron, angles 86 to 95°]. Ga has 4 Te (1 at 2.57 and 3 at 2.69 Å) [GaTe₄ tetrahedron, angles 99 to 117°]. Te1 has 2 Ga at 2.69 Å (109° apart), 1 Y at 3.18 Å and 2 Ba at 3.80 and 4.17 Å. Te2 has 2 Y at 2.98 Å (95° apart) and 3 Ba (2 at 3.40 and 1 at 3.46 Å). Te3 has 1 Ga at 2.69 Å, 2 Y at 3.08 Å and 3 Ba (2 at 3.56 and 1 at 3.68 Å). Te4 has 1 Y at 2.94 Å and 4 Ba (2 at 3.35 and 2 at 3.36 Å). Te5 has 1 Ga at 2.57 Å and 4 Ba (2 at 3.39 and 2 at 3.44 Å). The shortest Y–Ga distance is 3.84 Å.", "Formation energy: −1.322 eV per atom, from bcc Ba (space group Im-3m), hcp Y (space group P6_3/mmc), α-Ga (space group Cmce) and trigonal Te (space group P3_121).", "Magnetism: no moments survive from a start with parallel spins.", "Band gap (LDA): 0.27 eV, direct, at Γ. Spin–orbit coupling, which is left out, may narrow or close this gap. In our tests on 257 tellurides, pooled over methods from PBE and r²SCAN to hybrids and G₀W₀, it took 0.2 eV off the gap in the median, and up to 0.6."]}, "run_times": {"this_calculation": ["LDA single point, 4 runs (18 atoms): from 35 s (20 k-points, light settings) to 92 s (80 k-points) on 4 vCPUs (Intel Xeon), summing to 4.2 min.", "LDA relaxation (18 atoms, 40 k-points, 6 steps): 22 s on 16 vCPUs (AMD EPYC).", "LDA single point with band energies (18 atoms, 80 k-points, bands at 66 k-points): 58 s on 16 vCPUs (Intel Xeon).", "LDA single point with band energies (18 atoms, 80 k-points, bands at 16 k-points): 99 s on 4 vCPUs (Intel Xeon).", "Together these used 45 vCPU-minutes."]}}